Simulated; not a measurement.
{"what": "The least recoil energy that knocks H off a surface, as in sputtering and in the ion step of plasma atomic layer etching", "surface": "Si(110), with one H on each top Si atom, then modified (added HCl: 6 in the cell, or 4.8 per nm²)", "kick": "It's given to the H atom, along the outward normal.", "series": "Other records change the material, its ending, the modifier, its coverage, the kicked atoms or the angle.", "method": "Born–Oppenheimer molecular dynamics in plane-wave PAW DFT, with r²SCAN in VASP, a cutoff of 400 eV and no dipole correction. It has a shifted 2×2 mesh, Gaussian smearing of 0.08 eV, whose free energy it follows, and the PAW files Cl, H and Si.", "search": "The kicked atoms are given one common velocity, and the rest start still, at 0 K. Velocity Verlet moves them on VASP's forces, with no thermostat and a time step that keeps each move under about 0.1 Å. As bonds stretch, the electrons are solved again from spin-polarised starts, and a lower state is taken. A trial near the threshold then goes back to about where that state became the lower. The energy that it still gains is added to the outward motion of the kicked atoms and their ligands. A trial ends once the leading atom has turned back, or has come clear, with whatever it carries, by 2.5 Å more than the covalent radii's sum and at least 4 Å, or by 0.8 Å less once it's over the whole slab and pulled by under 0.2 eV/Å. One that does neither in 1.6 ps or 700 steps, or that nears the slab's next image, counts as not leaving. One that is clear counts as leaving if it has energy to spare. That is its kinetic energy along the normal, less the binding that remains and the numerical drift of the total energy, of which a hot molecule, or one with atoms that weren't kicked, is charged only its rise's share. The binding comes from the slab and the fragment calculated apart, each neutral and as it stands. Kicks are tried until one that takes it off and one that doesn't lie within 6%. That assumes that a stronger kick never does less, which can fail where the atom runs into others or can take them with it. Where that seemed likely, a weaker kick was tried too.", "limits": "This is one site and one direction, and counts only the first flight. What leaves is taken to be neutral, and the electrons stay in their lowest state that was found. Their total spin is free to change, which a real flight may be too quick for, and would then cost more. There are no vibrations, which would spread the threshold, and no spin–orbit coupling, which would lower it for a heavy open-shell atom. It isn't the ion energy at which sputtering begins, since an ion passes on only part of its energy, and that has to be turned outwards.", "check_against_measurements": "Three thresholds in r²SCAN were checked against electron-beam damage. A threshold's largest part is the energy to free an atom, which was checked by 24 elements' cohesive energies, without zero-point or spin–orbit terms. In r²SCAN those are a mean of 0.36 eV (6%) off, and the differences between elements 0.51 eV (25%), of which 94% have the right sign. The three thresholds meet the marks that were set beforehand, but those differences miss theirs, of 20%, so a comparison between elemental solids is rough. Its bonds to other elements weren't checked.", "slab": "Cl₆H₃₀Si₆₀, over 125 Å². The slab was cut from the bulk crystal, with 5 atomic layers and an H-capped back. The lowest layer and its H are held. The modified layer is the lowest, in r²SCAN+rVV10 in our DFT code, of those that learned potentials proposed after 14,378 trial structures. A plasma leaves a layer that is less ordered, and often thicker. Its lattice is r²SCAN+rVV10's, from our DFT code. Its free atoms were relaxed in r²SCAN in VASP, to a largest force of 0.04 eV/Å.", "threshold_in_r²SCAN": {"eV": 4.19, "between_eV": [4.075, 4.299], "found": "as the middle of those two kicks, to within 2.7%", "the_H_leaves_just_above_it_as": "H", "ratio_to_the_frozen_removal_energy": 1.1}, "the_kicked_atoms": {"about": "In r²SCAN, before the kick. Bonds are judged by distance, up to 1.25 times the covalent radii's sum, but none is counted between a compound's cations, and only one for an H on a non-metal. Bader's charges scatter by about 0.1 e between like atoms, and divide a bond between the host's own atoms unreliably.", "kicked_mass_Da": 1.0, "depth_of_the_H_under_the_highest_atom_Å": 0.81, "bonds_to_the_rest_Å": {"H–Si": [1.48]}, "Bader_charges_e": {"the_kicked_H": -0.62, "mean_of_the_atoms_that_hold_it": {"Si": 1.98}}, "the_slab's_gap_on_these_k_points_eV": 2.21}, "frozen_removal_energy": {"about": "The energy to take the kicked atoms far away with every atom frozen, theirs and the slab's, as single points on the r²SCAN structure. The slab and the free atoms are each neutral, and each the lowest that a few starting spins led to. The other methods start from r²SCAN's electronic states, and only rVV10 has long-range dispersion. Nothing relaxes, so it's more than a desorption energy.", "eV": {"r²SCAN": 3.8, "r²SCAN+rVV10": 3.81, "PBEsol": 3.8, "RPBE": 3.64, "HSE06": 3.78}, "the_methods": "agree that it costs energy", "spread_eV": 0.17, "spread_%_of_r²SCAN's": 4.6, "moments_in_r²SCAN_μB": {"free H": 1, "the slab that is left": 1.0}}, "trials_in_r²SCAN": [{"kick_eV": 4.075, "outcome": "the H turned back", "after_fs": 45, "steps_calculated": 50, "highest_rise_Å": 2.43, "gained_by_changes_of_spin_state_eV": 0.02, "drift_of_the_total_energy_%_of_the_kick": -0.2}, {"kick_eV": 4.299, "outcome": "H leaves", "after_fs": 29, "steps_calculated": 46, "highest_rise_Å": 3.23, "kinetic_energy_along_the_normal_eV": 0.19, "binding_that_remains_eV": 0.03, "spare_eV": 0.17, "gained_by_changes_of_spin_state_eV": 0.03, "drift_of_the_total_energy_%_of_the_kick": -0.2}, {"kick_eV": 5.614, "outcome": "H leaves", "after_fs": 14, "steps_calculated": 38, "highest_rise_Å": 3.04, "kinetic_energy_along_the_normal_eV": 1.61, "binding_that_remains_eV": 0.03, "spare_eV": 1.58, "gained_by_changes_of_spin_state_eV": 0.01, "drift_of_the_total_energy_%_of_the_kick": -0.1}], "the_slowest_flight_that_left": {"about": "In r²SCAN, after the kick of 4.299 eV. The rise, the kinetic energy and the pull are along the normal, for the centre of mass of the kicked atoms with any ligands that hung on them, less any that have broken away. Their moment is that within the PAW spheres, which hold only part of it.", "columns": ["fs", "rise_Å", "kinetic_energy_eV", "the_cell's_potential_energy_eV", "pull_back_eV_per_Å", "moment_μB"], "rows": [[1.92, 0.54, 3.71, 0.57, 2.13, 0.0], [4.11, 1.06, 2.31, 1.85, 2.95, 0.0], [6.99, 1.56, 0.98, 3.01, 1.84, 0.24], [11.06, 2.01, 0.44, 3.53, 0.72, 0.34], [18.39, 2.56, 0.23, 3.79, 0.15, 0.37], [25.87, 3.03, 0.19, 3.84, 0.04, 0.38]], "hardest_pull_eV_per_Å": 2.95, "at_a_rise_of_Å": 1.15, "as_H_comes_clear": {"angle_from_the_normal_deg": 42, "kinetic_energy_of_its_sideways_motion_eV": 0.15, "kinetic_energy_of_the_slab_eV": 0.11, "largest_move_of_an_atom_of_the_slab_Å": 0.21}}, "least_energy_of_a_particle_that_could_give_the_kick": {"about": "By the kinematics of one elastic head-on collision, from the r²SCAN threshold. They hold only for one direct hit from behind the atom, as by an electron that has crossed a thin foil, and aren't thresholds for a plasma's ions.", "an_ion_eV": {"He": 6.51, "Ne": 23.1, "Ar": 43.6, "Kr": 89.1, "Xe": 138.0}, "an_electron_keV": 1.92}, "tests_of_the_method": {"The frozen removal energy in r²SCAN on a Γ-centred 3×3 mesh": {"eV": 3.8, "difference_eV": 0.0, "difference_%": 0.0}}, "structure": {"about": "In Å, with atoms counted from 0.", "cell": [[11.531, 0.0, 0.0], [0.0, 10.872, 0.0], [0.0, 0.0, 26.4]], "symbols": ["Si", "Si", "Si", "Si", "Si", "Si", "Si", "Si", "Si", "Si", "Si", "Si", "H", "H", "H", "H", "H", "H", "H", "H", "H", "H", "H", "H", "Si", "Si", "Si", "Si", "Si", "Si", "Si", "Si", "Si", "Si", "Si", "Si", "Si", "Si", "Si", "Si", "Si", "Si", "Si", "Si", "Si", "Si", "Si", "Si", "H", "H", "Cl", "H", "H", "H", "H", "H", "H", "Cl", "Si", "Si", "Si", "Si", "Si", "Si", "Si", "Si", "Si", "Si", "Si", "Si", "Si", "Si", "Si", "Si", "Si", "Si", "Si", "Si", "Si", "Si", "Si", "Si", "H", "H", "Cl", "H", "H", "H", "H", "H", "H", "Cl", "H", "Cl", "Cl", "H"], "positions": [[9.609, 4.077, 3.214], [9.609, 9.513, 3.214], [1.922, 4.077, 3.214], [1.922, 9.513, 3.214], [5.766, 4.077, 3.214], [5.766, 9.513, 3.214], [7.687, 0.0, 3.214], [7.687, 5.436, 3.214], [0.0, 0.0, 3.214], [0.0, 5.436, 3.214], [3.844, 0.0, 3.214], [3.844, 5.436, 3.214], [9.609, 3.203, 2.0], [9.609, 8.639, 2.0], [1.922, 3.203, 2.0], [1.922, 8.639, 2.0], [5.766, 3.203, 2.0], [5.766, 8.639, 2.0], [7.687, 0.874, 2.0], [7.687, 6.31, 2.0], [0.0, 0.874, 2.0], [0.0, 6.31, 2.0], [3.844, 0.874, 2.0], [3.844, 6.31, 2.0], [0.004, 6.797, 5.127], [3.847, 6.793, 5.128], [7.679, 6.796, 5.122], [9.608, 2.711, 5.115], [1.924, 2.717, 5.125], [5.764, 2.725, 5.141], [1.923, 9.507, 7.047], [5.765, 9.509, 7.083], [9.613, 9.529, 7.007], [0.004, 5.434, 7.045], [3.841, 5.428, 7.043], [7.686, 5.439, 7.039], [3.832, 1.338, 8.965], [7.711, 1.398, 8.926], [-0.023, 1.358, 8.963], [1.904, 8.143, 8.964], [5.751, 8.124, 9.006], [9.618, 8.174, 8.902], [5.644, 3.913, 11.014], [9.956, 5.264, 12.462], [1.902, 4.074, 10.873], [3.836, 10.822, 10.858], [5.46, 8.187, 13.056], [0.218, 11.125, 11.026], [9.62, 9.052, 10.105], [1.931, 8.685, 12.11], [10.794, 4.598, 14.205], [0.861, 12.168, 11.881], [7.824, 0.548, 10.138], [6.919, 4.648, 11.19], [8.885, 4.338, 12.077], [3.762, 11.69, 12.07], [6.026, 6.824, 13.052], [6.565, 9.331, 14.373], [0.004, 12.233, 5.127], [3.847, 12.229, 5.128], [7.679, 12.232, 5.123], [9.608, 8.147, 5.115], [1.924, 8.153, 5.125], [5.764, 8.161, 5.141], [1.923, 14.942, 7.047], [5.765, 14.945, 7.082], [9.614, 14.965, 7.007], [0.004, 10.87, 7.044], [3.841, 10.865, 7.044], [7.686, 10.874, 7.04], [3.832, 6.773, 8.964], [7.711, 6.833, 8.924], [-0.023, 6.794, 8.964], [1.904, 13.579, 8.965], [5.751, 13.562, 9.006], [9.618, 13.61, 8.902], [5.646, 9.345, 11.014], [9.961, 10.697, 12.464], [1.904, 9.509, 10.872], [3.833, 16.259, 10.858], [5.466, 13.62, 13.053], [0.215, 16.562, 11.027], [9.621, 14.488, 10.105], [1.93, 14.121, 12.111], [10.803, 10.012, 14.199], [0.858, 17.605, 11.882], [7.825, 5.979, 10.133], [6.922, 10.077, 11.191], [8.885, 9.779, 12.076], [4.081, 13.584, 13.567], [3.759, 17.129, 12.069], [6.573, 14.761, 14.372], [6.037, 12.259, 13.04], [9.055, 7.073, 12.822], [9.07, 12.507, 12.84], [4.072, 8.158, 13.564]], "held_atoms": [0, 1, 2, 3, 4, 5, 6, 7, 8, 9, 10, 11, 12, 13, 14, 15, 16, 17, 18, 19, 20, 21, 22, 23], "kicked_atoms": [89], "direction_of_the_kick": [0, 0, 1], "moves_of_over_0.2_Å_by_the_end_of_the_trial_at_4.299_eV": {"H 89": [1.41, -0.61, 3.23], "H 92": [-0.06, -0.01, 0.2]}}, "run_times": ["r²SCAN relaxation in VASP (96 atoms): 519 s on 32 vCPUs (Intel Xeon).", "single point in VASP (r²SCAN), 6 runs (95 to 96 atoms): 80 to 386 s each on 32 vCPUs (AMD EPYC, Intel Xeon).", "single points of a free atom or molecule in VASP, in several spin states (r²SCAN) (1 atoms): 19 s on 16 vCPUs (Intel Xeon).", "a leg of a r²SCAN trajectory in VASP, 4 runs (96 atoms): 1,647 to 4,579 s each on 32 vCPUs (AMD EPYC, Intel Xeon).", "single points in VASP (r²SCAN, r²SCAN+rVV10, PBEsol, RPBE), 2 runs (95 to 96 atoms): 128 to 382 s each on 32 vCPUs (AMD EPYC).", "single points of a free atom or molecule in VASP, in several spin states (r²SCAN, r²SCAN+rVV10, PBEsol, RPBE) (1 atoms): 44 s on 16 vCPUs (Intel Xeon).", "r²SCAN single point in VASP, with Bader's charges by critic2 (96 atoms): 114 s on 32 vCPUs (AMD EPYC).", "single points in VASP (r²SCAN, HSE06), 2 runs (95 to 96 atoms): 1,159 to 2,920 s each on 32 vCPUs (AMD EPYC).", "single points of a free atom or molecule in VASP, in several spin states (r²SCAN, HSE06) (1 atoms): 64 s on 16 vCPUs (AMD EPYC)."]}